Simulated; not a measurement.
{"formula": "BaZrO3", "space_group": "R-3c", "property": "large polarons", "method": {"name": "r²SCAN, by Fröhlich's model and Feynman's solution of it, from the band masses, the Born charges and the vibrations at Γ", "program": "dft", "known_error": "In our tests on six simple semiconductors and halides, the electrons' coupling lay within 20% of the value that follows from measurements in five (listed by Devreese, arXiv:cond-mat/0004497) and was half of it in CuCl (whose measured phonon we took from memory), and holes, edges of d or f bands and compounds of Pb, Bi or Po weren't tested."}, "notes": ["Masses are in electron masses, at the polar phonons' energy from each band edge, and α is the Fröhlich coupling. The model leaves out short-range forces, which can trap a carrier whatever its α.", "The remaining notes are on the crystal's structure and ground state.", "The gap in r²SCAN is typically 20 to 30% too narrow, by our tests."], "caution": "Some of these results are doubtful; see the notes after them.", "values": {"electron_frohlich_coupling": 2.27, "electron_polaron_binding_meV": 162, "electron_polaron_mass_m_e": 0.93, "hole_frohlich_coupling": 4.0, "hole_polaron_binding_meV": 295, "hole_polaron_mass_m_e": 5.2, "mean_longitudinal_polar_phonon_meV": 69}, "structure": {"cell": {"a": 5.947, "c": 14.564}, "sites": [["Ba", "6a", 0, 0, 0.25], ["Zr", "6b", 0, 0, 0], ["O", "18e", 0.4921, 0, 0.25]], "relaxed_in": "r²SCAN", "starting_structure": "a calculated one from the Open Quantum Materials Database"}, "ground_state": {"method": "r²SCAN", "program": "dft", "energy_above_hull_meV_per_atom": 0, "magnetic_order": "none"}, "notes_on_the_results": {"notes": ["ε∞ is 4.48 and ε₀ is 53.3, and 1/ε∞ − 1/ε₀, as a mean over directions, is 0.204. The longitudinal polar modes that screen most lie between 47 and 86 meV.", "Electrons: the conductivity mass is 0.59, and α uses ⟨√m⟩² = 0.61, over 3 bands. Summed over the polar modes, α is 2.27, and with a mean phonon of 69 meV the length √(ħ/2mω) is 9.5 Å. The polaron is bound by 162 meV, and its mass is 0.93. The bands' mixing, which is left out, would make the polaron heavier. By direction and band, the masses run from about 0.37 to 2.0 or more, so one mass stands for them only roughly.", "Holes: the conductivity mass is 2.0, and α uses ⟨√m⟩² = 1.9, over 3 bands. Summed over the polar modes, α is 4.00, and with a mean phonon of 69 meV the length √(ħ/2mω) is 5.4 Å. The polaron is bound by 295 meV, and its mass is 5.2. The bands' mixing, which is left out, would make the polaron heavier. By direction and band, the masses run from about 0.92 to 12 or more, so one mass stands for them only roughly. So heavy a carrier, with so short a length, may really be a small polaron, which this model doesn't describe. At 0.75 Å⁻¹ from this edge the band is still within 0.05 eV of it, where even the heaviest fitted mass would put it 0.18 eV away. So the band is flatter along that way than the model takes it to be, or has another valley there, and these carriers' values are rough.", "The lowest vibration at Γ, at 4 cm⁻¹, is too near zero to tell whether the crystal would distort.", "The remaining notes are on the crystal's structure and ground state.", "The crystal's structure is within 0.1 Å of space group Pm-3m."]}, "run_times": {"this_property": ["r²SCAN DFPT Γ-point phonons, permittivity and Born charges with their ground state (10 atoms, 4×4×4 k-mesh, further k-points of its own for the field's response): 14 s on 16 vCPUs (AMD EPYC).", "r²SCAN single point with band energies (10 atoms, 4×4×4 k-mesh, bands at 56 k-points): 6 s on 4 vCPUs (AMD EPYC).", "Together these used 4.1 vCPU-minutes."]}}